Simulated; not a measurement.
{"formula": "C17H12F4O", "space_group": "P-1", "property": "band gap", "method": {"name": "HSE06, without phonons or spin–orbit coupling, but for the values that name the coupling", "program": "dft", "known_error": ""}, "notes": ["HSE06's band edges were sought on its k-mesh, at points where the ground state's bands lie at or near their edges, and where its own levels pointed to a narrower gap. So a place that symmetry doesn't fix is usually taken from those bands, and is only rough.", "Coordinates of k are in the reciprocal axes of the conventional cell."], "structure": {"cell": {"a": 7.546, "b": 8.445, "c": 11.033, "alpha": 98.39, "beta": 109.24, "gamma": 91.38}, "sites": [["C", "2i", 0.0512, 0.2751, 0.0632], ["C", "2i", 0.0994, 0.1127, 0.6522], ["C", "2i", 0.1119, 0.3183, 0.9653], ["C", "2i", 0.1154, 0.3608, 0.1881], ["C", "2i", 0.1312, 0.265, 0.601], ["C", "2i", 0.1621, 0.134, 0.7985], ["C", "2i", 0.2404, 0.4523, -0.0012], ["C", "2i", 0.245, 0.495, 0.2227], ["C", "2i", 0.3035, 0.5385, 0.1232], ["C", "2i", 0.3102, 0.5839, 0.3489], ["C", "2i", 0.3597, 0.7149, 0.6795], ["C", "2i", 0.3637, 0.0324, 0.259], ["C", "2i", 0.3677, 0.6611, 0.4576], ["C", "2i", 0.4244, 0.8045, 0.8036], ["C", "2i", 0.4266, 0.1219, 0.3831], ["C", "2i", 0.4334, 0.7512, 0.5844], ["C", "2i", 0.4383, 0.0691, 0.1656], ["H", "2i", 0.0498, 0.9307, 0.3868], ["H", "2i", 0.0571, 0.362, 0.6346], ["H", "2i", 0.0794, 0.2457, 0.4948], ["H", "2i", 0.1507, 0.0204, 0.8326], ["H", "2i", 0.1767, 0.016, 0.6208], ["H", "2i", 0.2811, 0.304, 0.634], ["H", "2i", 0.2528, 0.6164, 0.655], ["H", "2i", 0.2564, 0.9342, 0.2347], ["H", "2i", 0.3068, 0.1874, 0.8428], ["H", "2i", 0.3687, 0.0954, 0.4563], ["H", "2i", 0.3672, 0.7753, 0.8764], ["H", "2i", 0.3884, -0.001, 0.0687], ["O", "2i", 0.0382, 0.2411, 0.8419], ["F", "2i", 0.0497, 0.3141, 0.2767], ["F", "2i", 0.0756, 0.8502, 0.9655], ["F", "2i", 0.2953, 0.5028, 0.9063], ["F", "2i", 0.4179, 0.6709, 0.1476]], "relaxed_in": "r²SCAN+rVV10", "starting_structure": "a measured one from the Crystallography Open Database"}, "values": {"band_gap_eV": 3.47, "gap_type": "indirect", "valence_top_at": "zone-boundary point k = (0.5, 0, 0)", "conduction_bottom_at": "zone-boundary point k = (0.5, 0.5, −0.5)", "least_direct_gap_eV": 3.52, "least_direct_gap_at": "near k = (0.5, 0.08, −0.08)", "band_gap_with_spin_orbit_eV": 3.47}, "ground_state": {"method": "r²SCAN+rVV10", "program": "dft", "energy_above_hull_meV_per_atom": 318, "band_gap_eV": 2.81, "magnetic_order": "none"}, "notes_on_the_results": {"notes": ["Spin–orbit coupling doesn't change the gap in r²SCAN on this structure, and so is taken not to change HSE06's.", "The remaining notes are on the crystal's structure and ground state.", "Its volume ends 6% smaller than in the measured structure from which it began. The calculation leaves out thermal and zero-point expansion."]}, "run_times": {"this_property": ["HSE06 single point with band energies (68 atoms, 18 k-points, bands at 8 k-points): 84 s on 32 vCPUs (Intel Xeon).", "r²SCAN single point, 2 runs (68 atoms): 15 s (18 k-points) and 39 s (72 k-points) on 16 vCPUs (Intel Xeon).", "r²SCAN single point with band energies, 3 runs (68 atoms, 18 k-points): from 22 s (bands at 81 k-points) to 56 s (bands at 23 k-points) on 16 vCPUs, summing to 2.1 min.", "r²SCAN+SOC single point with band energies (68 atoms, 18 k-points, with a search for the band edges over many further k-points): 37 s on 16 vCPUs (Intel Xeon).", "Together these used 1.7 vCPU-hours.", "Of these, the runs added for a study of the band edges with spin–orbit coupling (methods run: r²SCAN, r²SCAN+SOC) used 58 vCPU-minutes.", "A calculation may also rest on runs that weren't added for it."]}}